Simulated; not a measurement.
{"formula": "BaLaZnRuO6", "space_group": "P1", "property": "altermagnetism and spin splitting", "method": {"name": "r²SCAN", "program": "dft", "known_error": "Its classing of a given order agreed with a second analysis for all 137 antiferromagnets in our tests, so it is as sure as the calculated order and structure."}, "notes": ["These values belong to the calculated collinear order, which may well not be the real one, and another order would have others.", "In the calculated order, spins are opposed in all of the Ru–Ru pairs at 5.62 Å and in none at 5.65 Å. The real crystal's pattern can be another.", "The remaining notes are on the crystal's structure and ground state.", "r²SCAN can choose the wrong magnetic order, or give one to a crystal that really has none."], "caution": "The crystal's structure or ground state is in some doubt; see the notes after the results.", "values": {"is_altermagnet": false, "largest_spin_moment_within_a_sphere_μB": 1.53}, "structure": {"cell": {"a": 5.619, "b": 5.652, "c": 5.682, "alpha": 91.15, "beta": 119.58, "gamma": 119.59}, "sites": [["Ba", "1a", 0, 0, 0], ["La", "1a", 0.9838, 0.493, 0.4916], ["Zn", "1a", 0.4989, 0.2512, 0.7504], ["Ru", "1a", 0.5035, 0.7524, 0.252], ["O", "1a", 0.0211, 0.536, 0.0694], ["O", "1a", 0.4109, 0.4955, 0.9315], ["O", "1a", 0.5189, 0.4965, 0.4791], ["O", "1a", 0.5822, 1.0333, 0.5331], ["O", "1a", 0.5234, 0.0243, 0.0406], ["O", "1a", 0.9887, 0.9355, 0.4646]], "relaxed_in": "r²SCAN", "starting_structure": "a calculated one from the Materials Project"}, "ground_state": {"method": "r²SCAN", "program": "dft", "energy_above_hull_meV_per_atom": 20, "magnetic_order": "antiferromagnetic"}, "notes_on_the_results": {"notes": ["It isn't an altermagnet, since a translation takes one spin's atoms to the other's, which makes the two spins' bands the same at every k-point. None of the orders that were searched is one.", "The remaining notes are on the crystal's structure and ground state.", "Without a U, the gap in r²SCAN of a compound with moments on an open d shell can be several times too narrow.", "The ground state leaves out spin–orbit coupling, which is strong on Ru, and can change or remove the moments, and with them the order and any gap."]}}